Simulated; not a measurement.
{"formula": "GeO2", "space_group": "Pbcn", "property": "point defect", "of": {"defect": "N on O's site"}, "method": {"name": "r²SCAN supercell at one k-point, searched from several starting structures in PBEsol, corrected for its size, and set against HSE06's band edges", "program": "VASP 6.6.1, with our DFT code for the band edges and the permittivity, and pydefect 0.10.1 for the correction", "known_error": "Twenty-four acceptors' levels were 0.26 eV from measured ones on average, and mostly too deep; formation energies were 0.5 eV off for Schottky and Frenkel pairs, nearly all in halides, and a like calculation of neutral oxygen vacancies was 0.8 eV off."}, "notes": ["Charges from +3 to −1 were calculated, in a supercell of 96 atoms whose images lie 10.1 Å apart. There, at one mean-value k-point, away from Γ, VASP relaxed twelve defect structures with PBEsol, and then, with r²SCAN, the best at each charge that the defect held. A relaxation stops, often at its first step in the second functional, once it is predicted to gain under 4 meV more in the first or 8 meV in the second, and that gain is counted. One that runs out of steps may have up to 50 meV left. The size correction (after Kumagai and Oba) uses a static permittivity of 12.0 to 13.7 by axis.", "N₂ and O₂ are taken as no richer than at 1000 K and 1 bar, and all else is at 0 K.", "The remaining notes are on the crystal's structure and ground state.", "The gap in r²SCAN is typically 20 to 30% too narrow, by our tests."], "caution": "Some of these results are doubtful; see the notes after them.", "values": {"host_band_gap_eV": 3.98, "stable_charges": [3, 2, 1, 0, -1], "transition_levels": [{"charges": "+3/+2", "above_valence_band_eV": 0.25, "below_conduction_band_eV": 3.73}, {"charges": "+2/+1", "above_valence_band_eV": 1.02, "below_conduction_band_eV": 2.96}, {"charges": "+1/0", "above_valence_band_eV": 1.04, "below_conduction_band_eV": 2.93}, {"charges": "0/-1", "above_valence_band_eV": 2.88, "below_conduction_band_eV": 1.1}], "formation_energy_with_fermi_level_at_valence_band_top_eV": {"+3": 0.23, "+2": 0.48, "+1": 1.5, "0": 2.55, "-1": 5.42}, "formation_energy_with_fermi_level_in_mid_gap_eV": 2.55, "growth_for_these_energies": {"favours_the_defect": "most", "chemical_potentials_from_elements_at_0_K_eV": {"N": -1.03, "O": -2.67}, "in_equilibrium_with": ["elemental Ge", "N₂ gas at 1000 K and 1 bar"]}, "unpaired_electrons": {"+3": 0, "+2": 1, "+1": 0, "0": 1, "-1": 0}, "capture_of_a_carrier": {"charge_before": -1, "captures": "hole", "zero_phonon_line_eV": 2.88, "relaxation_energy_eV": 1.11, "mean_phonon_energy_meV": 65, "huang_rhys_factor": 17.2, "classical_barrier_to_nonradiative_capture_eV": 0.7, "emission_peak_if_radiative_eV": 1.77, "emission_width_at_300_K_eV": 0.68}}, "structure": {"cell": {"a": 4.31, "b": 5.326, "c": 4.771}, "sites": [["Ge", "4c", 0, 0.1578, 0.25], ["O", "8d", 0.2319, 0.1133, 0.5794]], "relaxed_in": "r²SCAN", "starting_structure": "a calculated one from the Materials Project"}, "ground_state": {"method": "r²SCAN", "program": "our DFT code", "energy_above_hull_meV_per_atom": 36, "magnetic_order": "none"}, "notes_on_the_results": {"notes": ["Aligned by the mean electrostatic potential, HSE06's valence-band top lies 0.88 eV below r²SCAN's, and its conduction-band bottom 0.31 eV above r²SCAN's, whose gap is 2.79 eV with the supercell's settings. Unless it is said below, a deep level stays put while those edges move, so its depth changes by that edge's shift.", "At a charge of −1, it has 3 Ge at 1.81 to 1.85 Å, where O had 3 Ge at 1.87 to 1.94 Å. At a charge of 0, with one unpaired electron and 74% of the atoms' spin on one N, it has 3 Ge at 1.90 to 1.94 Å, where O had 3 Ge at 1.87 to 1.94 Å. At a charge of +1, it has 1 O at 1.54 Å and 3 Ge at 1.95 to 2.07 Å, where O had 3 Ge at 1.87 to 1.94 Å, and lies 0.5 Å off the site, and one O atom has moved 0.7 Å towards the defect's site. At a charge of +2, with one unpaired electron and 54% of the atoms' spin on one N, it has 1 O at 1.38 Å and 1 Ge at 1.97 Å, where O had 3 Ge at 1.87 to 1.94 Å (of which 2 Ge are now 2.25 to 2.29 Å away), and lies 0.6 Å off the site, and one O atom has moved 0.8 Å towards the defect's site. At a charge of +3, it has 1 O at 1.28 Å and 1 Ge at 1.99 Å, where O had 3 Ge at 1.87 to 1.94 Å (of which 2 Ge are now 2.39 Å away), and lies 0.7 Å off the site, and one O atom has moved 0.8 Å towards the defect's site.", "At a charge of −1 the defect can capture a hole from the valence-band top, which frees 2.88 eV. The atoms then move, by 1.8 amu^½ Å in mass-weighted distance, and give 1.11 eV to phonons, so the emission peaks at 1.77 eV. Of that relaxation, 0.35 eV is the correction for the cell's size, mostly for the ions' polarisation beyond it. The motion and its forces are only those within the cell. By the forces that set off that motion, the phonons' mean energy is 65 meV, and so the Huang–Rhys factor is 17. That makes the band 0.63 eV wide at half its height in the cold, and 0.68 eV at 300 K. The two states' parabolas cross 0.70 eV up, which is the classical barrier to capture without light. Any error in HSE06's gap passes into these energies. Stiff modes rule the phonons' mean energy, so the Huang–Rhys factor is a lower bound. The hole is taken from its band's edge, though by this method it first traps itself in this crystal, by 0.62 eV, which would lower the zero-phonon line by as much. In our tests in GaN, this method's emission peaks were 0.15 to 0.9 eV too low.", "That near the valence-band top, and at so high a charge, (+3/+2) may not lie in the gap at all, given the error of the correction for the cell's size.", "The level (+3/+2) lies inside r²SCAN's own valence band, and would leave the gap if it moved with that edge to HSE06's. By this method, the last hole at a charge of +3 is bound hardly more deeply, if at all, than one that traps itself in the perfect crystal, which gains 0.62 eV with its self-interaction avoided. So it may belong or pass to the host, and that charge may not be stable. The charge +1 is stable by only 0.01 eV, which is within this method's error, so it may not be stable at all. Only the nearest neighbours are listed, so longer bonds may be left out. HSE06 often makes so wide a gap too narrow, by a few tenths of an eV or, in the widest, by over 2 eV, so levels may lie further from one edge or both than is given, and one just inside the true gap may be missed. The edges' error also passes into the formation energies of charged states, and of those with a shallow or localised carrier.", "The remaining notes are on the crystal's structure and ground state.", "The crystal lies 36 meV per atom above another structure of this formula, one from the Materials Project in space group P4_2/mnm."]}, "run_times": {"this_property": ["Our DFT code, r²SCAN single point (12 atoms, 96 k-points): 5 s on 4 vCPUs (AMD EPYC).", "Our DFT code, HSE06 single point (12 atoms, 108 k-points): 21 s on 16 vCPUs (AMD EPYC).", "Our DFT code, r²SCAN single point with band energies (12 atoms, 216 k-points, bands at 4 k-points): 8 s on 4 vCPUs (AMD EPYC).", "Our DFT code, r²SCAN DFPT Γ-point phonons, permittivity and Born charges with their ground state (12 atoms, 150 k-points, further k-points of its own for the field's response): 25 s on 16 vCPUs (AMD EPYC).", "pydefect, finite-size charge corrections, 14 runs: 2 to 3 s each on 4 vCPUs (AMD EPYC), summing to 32 s.", "Its runs, timed or not, include those on the perfect crystal, and any on an element, but not those behind its hull of competing phases."]}}